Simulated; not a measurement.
{"formula": "CuAl2", "space_group": "I4/mcm", "property": "relaxed structure and ground state", "method": {"name": "revPBE", "program": "dft", "in_general": "The crystal is relaxed with density functional theory in a plane-wave PAW code, using revPBE, a GGA functional, with spin. DFT starts from a learned potential's guess (PET-MAD or PET-OMat) where that lies near the starting structure, and from the starting structure too where the guess goes far. A few collinear magnetic orders are tried wherever a moment survives, and the relaxation keeps the starting symmetry unless such an order lowers it. All this is at 0 K, for perfectly ordered crystals, without zero-point energy, spin–orbit coupling, a Hubbard U or long-range dispersion forces."}, "values": {"volume_Å3_per_atom": 15.17, "density_g_per_cm3": 4.29, "formation_energy_eV_per_atom": -0.156, "band_gap_eV": 0.0, "magnetic_order": "none"}, "structure": {"cell": {"a": 6.088, "c": 4.911}, "sites": [["Cu", "4a", 0, 0, 0.25], ["Al", "8h", 0.1586, 0.6586, 0]], "relaxed_in": "revPBE", "starting_structure": "a measured one from the Crystallography Open Database", "before_relaxation": {"space_group": "I4/mcm", "cell": {"a": 6.067, "c": 4.877}, "sites": [["Cu", "4a", 0, 0, 0.25], ["Al", "8h", 0.1581, 0.6581, 0]]}}, "measured": ["Measured at an unlisted temperature: a = 6.067 Å and c = 4.877 Å (Meetsma et al., Journal of Solid State Chemistry, 1989; COD 9012196). The relaxed volume is 1.4% larger. In the measured cell, the relaxed fractional coordinates put every atom within 0.01 Å of its measured place."], "notes_on_the_results": {"notes": ["Relaxed CuAl₂: space group I4/mcm, 6 atoms in the primitive cell, 15.17 Å³ per atom, 4.29 g/cm³", "Neighbours: Cu has 2 Cu at 2.46 Å and 8 Al at 2.60 Å. Al has 4 Cu at 2.60 Å and 7 Al (1 at 2.73, 2 at 2.92 and 4 at 3.12 Å).", "Formation energy: −0.156 eV per atom, from fcc Cu (space group Fm-3m) and fcc Al (space group Fm-3m).", "Magnetism: no moments. No lower state came from starting with parallel spins.", "Band gap (revPBE): none, so it is a metal. The density of states at the Fermi level, averaged over about 0.1 eV, is 0.36 per eV per atom."]}, "run_times": {"this_calculation": ["revPBE single point, 5 runs (6 atoms): from 3 s (7×7×7 k-mesh, spin-polarised, light settings) to 5 s (96 k-points, spin-polarised) on 4 vCPUs, summing to 18 s.", "revPBE relaxation, 2 runs (6 atoms): 9 s (8×8×8 k-mesh, 7 steps) and 10 s (10×10×10 k-mesh, 5 steps) on 4 vCPUs (Intel Xeon).", "revPBE single point with band energies (6 atoms, 8×8×8 k-mesh, bands at 248 k-points): 5 s on 4 vCPUs (AMD EPYC).", "Together these used 2.8 vCPU-minutes."]}}